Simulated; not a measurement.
{"formula": "BiGaO2S", "space_group": "P4mm", "property": "band gap under pressure", "method": {"name": "r²SCAN, from cells of slightly less and more volume with the shape and atoms relaxed, at 0 K", "program": "dft", "known_error": "In our tests of r²SCAN on nine mostly stiff crystals without moments, the gap's dE/d ln V was on average 1.0 eV from the measured one and its dE/dP 7 meV per GPa, though a soft crystal's error per GPa can be many times that."}, "notes": ["The slopes leave out spin–orbit coupling, which can change them."], "caution": "Some of these results are doubtful; see the notes after them.", "structure": {"cell": {"a": 3.781, "c": 5.647}, "sites": [["Bi", "1a", 0, 0, 0], ["Ga", "1b", 0.5, 0.5, 0.3658], ["O", "2c", 0.5, 0, 0.246], ["S", "1b", 0.5, 0.5, 0.7605]], "relaxed_in": "r²SCAN", "starting_structure": "a calculated one from the Open Quantum Materials Database"}, "values": {"gap_slope_with_pressure_meV_per_GPa": -3.2, "gap_slope_with_log_volume_eV": 0.34, "least_direct_gap_slope_with_log_volume_eV": -7.24, "hydrostatic_bulk_modulus_GPa": 105}, "ground_state": {"method": "r²SCAN", "program": "dft", "energy_above_hull_meV_per_atom": 73, "band_gap_eV": 1.81, "band_gap_with_spin_orbit_eV": 1.73, "magnetic_order": "none"}, "notes_on_the_results": {"notes": ["With 2% less and more volume (steps of 0.02 in ln V), and the shape and atoms relaxed, the pressure changes by +2.20 and −2.02 GPa, which is a bulk modulus of 105 GPa. Each 1% of volume changes a by 0.24% and c by 0.51%.", "The r²SCAN gap changes by −7 meV when squeezed and by +7 meV when stretched, so dE/d ln V is 0.34 eV and dE/dP is −3.2 meV per GPa.", "The least direct gap changes by +146 meV when squeezed and by −143 meV when stretched, so its dE/d ln V is −7.24 eV and its dE/dP is 68.6 meV per GPa.", "A slope of under 1 eV in the volume is within the method's error, so even its sign is unsure.", "The remaining notes are on the crystal's structure and ground state.", "Spin–orbit coupling narrows the gap in r²SCAN little, if at all. In our tests on such compounds of Pb, Bi or Po, that gap was typically 20 to 30% narrower than HSE06's, which may itself be too wide."]}, "run_times": {"this_property": ["r²SCAN relaxation in a fixed cell, 5 runs (5 atoms, 490 k-points): from 12 s (1 step) to 26 s (5 steps) on 4 vCPUs (Intel Xeon), summing to 88 s.", "r²SCAN single point with band energies, 3 runs (5 atoms, bands at 46 k-points): from 8 s (108 k-points) to 8 s (100 k-points) on 4 vCPUs (Intel Xeon), summing to 24 s.", "Together these used 7.5 vCPU-minutes."]}}